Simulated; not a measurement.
{"formula": "Zr2MnB2", "space_group": "P4/mbm", "property": "magnetic ordering temperature, exchange couplings and magnons", "method": {"name": "r²SCAN linear response, with a classical Monte Carlo", "program": "The DFT code and UppASD 6.0.2"}, "notes": ["The spins are turned slightly, with all the electrons free to relax, and the energy is mapped on E = −Σ J e·e over pairs of unit vectors, so a positive J favours parallel spins.", "The Curie–Weiss temperature is much rougher than an ordering temperature, and can have the wrong sign where couplings compete.", "A coupling's neighbours are the number of such pairs that an atom of its first site has, on average.", "The remaining notes are on the crystal's structure and ground state.", "r²SCAN can give a metal moments that are too large, or that the real one lacks, and can choose the wrong order."], "caution": "Some of these results are doubtful; see the notes after them.", "structure": {"cell": {"a": 6.157, "c": 3.539}, "sites": [["Zr", "4g", 0.1809, 0.6809, 0], ["Mn", "2b", 0, 0, 0.5], ["B", "4h", 0.3957, 0.8957, 0.5]], "relaxed_in": "r²SCAN", "starting_structure": "a calculated one from the Alexandria database"}, "values": {"neel_temperature_K": 285, "mean_field_temperature_K": 449, "curie_weiss_temperature_K": 31, "model_keeps_the_order": true, "magnon_bandwidth_meV": 220, "fastest_magnon_speed_km_per_s": 51, "slowest_magnon_speed_km_per_s": 28, "mean_spins_with_what_they_induce_μB": {"Mn": 2.54}, "chief_couplings": [{"pair": "Mn–Mn", "distance_Å": 3.54, "neighbours": 2, "spins": "parallel", "J_meV": 31.1}, {"pair": "Mn–Mn", "distance_Å": 4.35, "neighbours": 2, "spins": "opposed", "J_meV": -19.7}, {"pair": "Mn–Mn", "distance_Å": 4.35, "neighbours": 2, "spins": "parallel", "J_meV": -9.7}, {"pair": "Mn–Mn", "distance_Å": 5.61, "neighbours": 8, "spins": "half opposed", "J_meV": 8.4}, {"pair": "Mn–Mn", "distance_Å": 6.16, "neighbours": 4, "spins": "opposed", "J_meV": -16.7}, {"pair": "Mn–Mn", "distance_Å": 7.1, "neighbours": 8, "spins": "opposed", "J_meV": 3.2}, {"pair": "Mn–Mn", "distance_Å": 8.71, "neighbours": 2, "spins": "parallel", "J_meV": 2.6}, {"pair": "Mn–Mn", "distance_Å": 8.71, "neighbours": 2, "spins": "parallel", "J_meV": -1.8}, {"pair": "Mn–Mn", "distance_Å": 10.36, "neighbours": 8, "spins": "opposed", "J_meV": -1.8}, {"pair": "Mn–Mn", "distance_Å": 10.36, "neighbours": 8, "spins": "parallel", "J_meV": -0.6}]}, "ground_state": {"method": "r²SCAN", "program": "dft", "energy_above_hull_meV_per_atom": 134, "magnetic_order": "antiferromagnetic"}, "notes_on_the_results": {"notes": ["In this calculation it is a metal. The moment on Zr (0.27 μB) counts as induced, and not as a spin. Induced moments are by Hirshfeld's partitioning.", "All of one atom's couplings add up to: Mn +150 meV. In such a sum each counts as positive where it favours this order. The model fades them out between 12 and 24 Å, and each sum is of the faded ones, though the chief couplings are given whole. Pairs that the crystal's symmetry relates have different couplings in this order, which no Heisenberg model on a rigid lattice would give. One cause may be that the order strains the cell, so that the pairs' lengths differ from those listed by up to 0.03 Å. The couplings are therefore averaged for all but the magnons, and then add up to: Mn +116 meV. In the model, parallel spins lie 54 meV per spin above this order, with the structure held.", "In the model this order is stable against every small turn, so no spiral, canting or other order lies lower.", "Couplings that oppose this order cancel 52% of those that favour it. The Monte Carlo's figure is sensitive to errors in that share.", "The magnons are from linear spin-wave theory without anisotropy. The higher magnons would be broadened by the electrons' spin flips.", "The response is on a k-mesh of 324 points, with a smearing of 0.1 eV.", "A metal's distant couplings converge slowly. In our test on 142 metals of up to 16 atoms, by the force theorem, a k-mesh 1.5 times as fine, with the couplings faded out by 36 Å, changed the mean-field temperature by a median 1%. It changed those stiffnesses and magnon speeds that we would give as values by a median 3%, and one in ten by over 14%, and it reversed the order's stability against small turns in 9 of the metals.", "The remaining notes are on the crystal's structure and ground state.", "In its magnetic order, a distortion strains the crystal by up to 0.6%, which is averaged out in the structure that is given."]}, "run_times": {"this_property": ["r²SCAN single point (20 atoms, 72 k-points, spin-polarised, light settings): 15 s on 4 vCPUs (AMD EPYC).", "r²SCAN single point with exchange couplings (20 atoms, 324 k-points, spin-polarised): 9.7 min on 16 vCPUs (Intel Xeon).", "UppASD, classical Heisenberg Monte Carlo temperature scan with the model's ground state and spin waves (4 spins and 1,720 couplings per cell, supercells of some thousands of spins): 8.0 min on 2 vCPUs (AMD EPYC).", "Together these used 2.9 vCPU-hours."]}}